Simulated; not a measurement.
{"what": "The passage of one Hf atom through graphene with a 21.8° tilt boundary of pentagons and heptagons.", "series": ["Metals through graphene with a 21.8° tilt boundary of pentagons and heptagons (the metal changes)", "Hf through openings in graphene (the opening changes)"], "method": "Plane-wave PAW DFT in our DFT code, with a smooth cutoff about 390 eV, Gaussian smearing of 0.05 eV, a dipole correction and a search for lower electronic states at each minimum and top. Structures, and every value that names no other method, are from r²SCAN+rVV10 on a shifted 2×2 k-mesh, at its own lattice constant. The values of HSE06+rVV10, rev-vdW-DF2, RPBE are single points at those structures, and not their own minima or saddles. HSE06's rVV10 has our DFT code's own fitted damping. RPBE has no dispersion. VASP 6.6.1 repeated r²SCAN+rVV10's single points with its own PAW datasets, at 600 eV. Each value under energies includes the change that r²SCAN+rVV10 gave on a shifted 4×4 k-mesh. The periodic cell is neutral, with one guest, and the sheet free-standing, with no substrate, metal film or field. Energies are static, with no zero-point or thermal terms, and with collinear spin and no spin–orbit coupling.", "search": "The learned potential PET-MAD-S 1.6 proposed the structures: it dropped the atom on up to ten spots of each face (or of one, where they're alike) and put it at 16 random places in the sheet, all within 2.3 Å of the defect's middle, and relaxed 15 ways through, of which 1 had its minima relaxed in DFT. The minima and tops given here were then relaxed in r²SCAN+rVV10, with every atom free and the cell fixed, the tops by a climbing elastic band. The atom was also dropped into the widest channel in r²SCAN+rVV10 itself. The path is the lowest over all those hops, which may be joined through copies by symmetry. Hops that looked far lower than the highest weren't climbed. No path was tried on which the atom stays behind in place of one of the sheet's, so a lower route may exist.", "lab_check": "The barriers are unchecked, as we found no measured one for a metal's passage through a known opening. Against related measurements, mostly on supported sheets or bulk crystals, r²SCAN+rVV10 missed two of our marks. Taking a top under the free atom's energy plus 0.3 eV as passable, it gave 4 of 5 reported outcomes (3 of them inferred with DFT's help), but not the only one that was blocked, Au at bilayer silica. For K on graphene it gave a binding 46% (0.46 eV) stronger, and a height just over 7% lower, than those on graphite, against marks of 25% and 7%. It met our marks on 6 bond lengths in graphene's holes (1.2% off on average; 4 are EXAFS fits of N-doped carbon powders) and on adatoms' sites and magnetism (5 of 6 right, but not Co's site).", "known_errors": "The search can miss a lower path or minimum. A second one, with other random starts and twice the effort, moved 5 of 58 random cases' barriers by over 0.1 eV: one down by 0.4 eV (53%), and four up by 8 to 14%. Another learned potential led DFT to a barrier over 0.1 eV lower in 2 of 27 (by 4 to 5%), and to such a deeper minimum in 1 of 28 (by 7% of its binding). Cells about twice as large moved 10 barriers by 0.05 eV on average (1.5% of their mean, but 45% of the smallest), and their binding energies by up to 7%, though the cases that depend most on the k-mesh weren't among them. In 4 cases VASP, on the same structures, differed by up to 0.02 eV in the barrier (at most 8%) and up to 0.13 eV in the binding energy (29% of that one).", "definitions": "A minimum counts if the guest has pulled none of the sheet's atoms from its place and lies within 3.1 Å of the defect's axis, or else only where no other was found. A landing is the lowest such one that an atom dropped from that side relaxed into, which can lie within the sheet, or at which the proposed paths stopped at over 0.5 Å from the middle on that side, if the way from there has the same top. A barrier is the path's top over that landing, so it leaves out the energy to get away again afterwards. The binding energy is the free atom's and the empty sheet's, less that of the deepest minimum that counts, which needn't lie on the path. A height is over the sheet's middle plane, as that lies about the atom. The solid metal is hcp Hf.", "empty_sheet": {"cell": "C96", "unstrained_lattice_constant_A": 2.455, "faces_are_alike": true, "widest_straight_channel_radius_to_the_nuclei_A": 1.54, "buckling_A": 0.11, "cell_moment_muB": {"r²SCAN+rVV10": 0.0, "HSE06+rVV10": 0.0, "rev-vdW-DF2": 0.0, "RPBE": 0.0, "r²SCAN+rVV10 in VASP": 0.0}, "work_function_of_the_upper_face_eV": 4.41, "about": "The cell holds two opposed boundaries, 9.7 Å apart, and its sides were relaxed before the guest came."}, "free_atom_moment_muB": {"r²SCAN+rVV10": 2.0, "HSE06+rVV10": 2.0, "rev-vdW-DF2": 2.0, "RPBE": 2.0, "r²SCAN+rVV10 in VASP": 2.0}, "outcome": "In r²SCAN+rVV10 the cell's moment is 2 μB at the upper landing and 0 at the top, so the barrier assumes that the spin changes freely on the way.", "energies": {"barrier_from_above_eV": {"r²SCAN+rVV10": 4.46, "HSE06+rVV10": 4.96, "rev-vdW-DF2": 4.24, "RPBE": 3.82}, "binding_energy_eV": {"r²SCAN+rVV10": 2.77, "HSE06+rVV10": 2.82, "rev-vdW-DF2": 2.59, "RPBE": 1.89}, "top_over_the_free_atom_eV": {"r²SCAN+rVV10": 1.69, "HSE06+rVV10": 2.13, "rev-vdW-DF2": 1.65, "RPBE": 1.92, "r²SCAN+rVV10 in VASP": 1.62}, "deepest_minimum_over_the_solid_metal_eV": {"r²SCAN+rVV10": 3.92}, "top_over_the_solid_metal_eV": {"r²SCAN+rVV10": 8.38}, "deepest_minimum_over_an_adatom_on_the_perfect_sheet_eV": {"r²SCAN+rVV10": -1.13, "HSE06+rVV10": -1.2, "rev-vdW-DF2": -0.97, "RPBE": -1.01}, "top_over_an_adatom_on_the_perfect_sheet_eV": {"r²SCAN+rVV10": 3.33, "HSE06+rVV10": 3.76, "rev-vdW-DF2": 3.27, "RPBE": 2.81}}, "agreement": {"barrier_from_above": "The 4 functionals span 1.14 eV (26% of r²SCAN+rVV10's value), and agree on the sign.", "binding_energy": "The 4 functionals span 0.93 eV (34% of r²SCAN+rVV10's value), and agree on the sign.", "top_over_the_free_atom": "The 4 functionals span 0.48 eV (28% of r²SCAN+rVV10's value), and agree on the sign."}, "rates": {"about": "log₁₀ of the passages a second of an atom at the upper landing, by Arrhenius's law with an assumed, and not calculated, attempt frequency of 10¹³ per second. It leaves out getting away on the far side, and the atom's leaving by easier ways.", "at_100_C": {"r²SCAN+rVV10": -47.2, "HSE06+rVV10": -54.0, "rev-vdW-DF2": -44.3, "RPBE": -38.6, "spread_in_decades": 15.4}, "at_400_C": {"r²SCAN+rVV10": -20.4, "HSE06+rVV10": -24.1, "rev-vdW-DF2": -18.7, "RPBE": -15.6, "spread_in_decades": 8.5}}, "landing_from_above": {"height_A": 1.56, "nearest_neighbours_A": {"C": [2.28, 2.28, 2.28, 2.33, 2.33, 2.36, 2.36]}, "guest_hirshfeld_moment_muB": 1.07, "guest_bader_charge_e": 1.4, "largest_move_of_a_sheet_atom_A": 0.48, "cell_moment_muB": {"r²SCAN+rVV10": 1.93, "HSE06+rVV10": 2.0, "rev-vdW-DF2": 1.29, "RPBE": 1.39}, "about_the_moments": "On the finer k-mesh r²SCAN+rVV10 gives the cell 1.14 μB, so these moments, and the splitting of any levels, come partly from the coarser one.", "work_function_of_the_upper_face_eV": 4.16}, "top_of_the_path": {"height_A": 0.18, "nearest_neighbours_A": {"C": [2.05, 2.09, 2.09, 2.17, 2.3, 2.42, 2.49]}, "guest_hirshfeld_moment_muB": 0.0, "guest_bader_charge_e": 2.2, "sheet_bonds_opened": ["C–C from 1.44 to 2.71 Å", "C–C from 1.49 to 3.41 Å"], "largest_move_of_a_sheet_atom_A": 1.52, "cell_moment_muB": {"r²SCAN+rVV10": 0.0, "HSE06+rVV10": 0.0, "rev-vdW-DF2": 0.0, "RPBE": 0.0, "r²SCAN+rVV10 in VASP": 0.0}, "work_function_of_the_upper_face_eV": 4.51, "energy_of_bending_the_sheet_alone_eV": 12.35}, "path": {"about": "From above to below, in r²SCAN+rVV10, without the finer mesh. Energies count from the landing from above, and the images' include the smearing's entropy.", "steps": [{"minimum_eV": 0.0, "height_A": 1.56, "nearest_neighbours_A": {"C": [2.28, 2.28, 2.28, 2.33, 2.33, 2.36, 2.36]}}, {"hop": "climbed", "top_eV": 4.45, "images_height_A": [1.56, 1.59, 1.7, 1.32, 0.18, -1.26, -1.5, -1.6, -1.56], "images_eV": [0.0, 0.1, 1.09, 3.26, 4.45, 2.11, 1.72, 0.09, 0.0], "images_cell_moment_muB": [1.9, 1.9, 1.6, 0.0, 0.0, 0.0, 0.9, 1.9, 1.9]}, {"minimum_eV": 0.0, "height_A": -1.56, "nearest_neighbours_A": {"C": [2.28, 2.28, 2.28, 2.33, 2.33, 2.36, 2.36]}}], "crosses_this_far_from_the_axis_A": 0.4}, "structures": {"about": "Cartesian positions in Å, from r²SCAN+rVV10, of the guest and of 24 of the sheet's atoms about its way.", "cell": [[13.051, 0.0, 0.0], [0.0, 19.346, 0.0], [0.0, 0.0, 14.0]], "empty": ["C -3.27 2.38 0.04", "C -2.78 1.10 0.05", "C -1.43 0.72 0.05", "C 0.95 1.38 0.04", "C -0.44 1.71 0.04", "C 1.84 2.52 0.03", "C -0.92 3.08 0.02", "C 3.74 -1.10 0.05", "C 3.26 2.38 0.04", "C 3.26 -2.38 0.04", "C -2.31 -3.41 0.02", "C 2.89 0.00 0.06", "C 1.50 0.00 0.05", "C 3.74 1.10 0.05", "C 1.84 -2.52 0.03", "C -0.44 -1.71 0.04", "C 0.95 -1.38 0.04", "C -0.92 -3.08 0.02", "C 0.00 -4.16 0.01", "C 1.38 -3.87 0.01", "C -1.43 -0.72 0.05", "C -3.64 0.00 0.06", "C -2.78 -1.10 0.05", "C -3.27 -2.38 0.04"], "landing_from_above": ["Hf -0.11 0.00 1.27", "C -3.28 2.38 -0.20", "C -2.82 1.11 -0.35", "C -1.45 0.73 -0.42", "C 0.96 1.40 -0.26", "C -0.45 1.73 -0.30", "C 1.87 2.55 -0.15", "C -0.93 3.10 -0.14", "C 3.75 -1.11 -0.27", "C 3.26 2.39 -0.17", "C 3.26 -2.39 -0.18", "C -2.32 -3.42 -0.13", "C 2.93 0.00 -0.30", "C 1.52 0.00 -0.32", "C 3.75 1.11 -0.26", "C 1.87 -2.55 -0.16", "C -0.45 -1.73 -0.31", "C 0.96 -1.40 -0.27", "C -0.93 -3.10 -0.15", "C 0.00 -4.17 -0.05", "C 1.39 -3.87 -0.07", "C -1.45 -0.72 -0.43", "C -3.66 0.00 -0.35", "C -2.82 -1.11 -0.36", "C -3.28 -2.38 -0.21"], "top_of_the_path": ["Hf 0.15 -0.41 0.08", "C -3.23 2.33 0.48", "C -2.71 1.04 0.41", "C -1.40 0.78 0.83", "C 1.05 1.56 1.17", "C -0.44 1.82 1.03", "C 1.91 2.64 0.88", "C -0.90 3.16 0.79", "C 3.64 -1.11 0.17", "C 3.31 2.41 0.72", "C 3.17 -2.32 -0.38", "C -2.39 -3.47 -0.82", "C 2.90 0.02 0.71", "C 1.65 0.23 1.31", "C 3.78 1.11 0.60", "C 1.79 -2.59 -0.86", "C -0.54 -1.98 -1.45", "C 0.89 -1.66 -1.43", "C -1.00 -3.26 -1.03", "C -0.04 -4.27 -0.81", "C 1.36 -3.95 -0.77", "C -1.44 -0.86 -1.32", "C -3.50 0.00 -0.18", "C -2.74 -1.07 -0.81", "C -3.30 -2.36 -0.76"]}, "run_times": ["relaxation with r²SCAN+rVV10 in our DFT code (2 atoms): 4 s on 8 vCPUs (AMD EPYC).", "starting structures, relaxed by the learned potential PET-MAD-S 1.6 (96 atoms): 95 s on 4 vCPUs (AMD EPYC).", "relaxation with r²SCAN+rVV10 in our DFT code (96 atoms): 37 s on 16 vCPUs (AMD EPYC).", "r²SCAN+rVV10 relaxations in our DFT code, with searches for lower electronic states, 7 runs (96 to 97 atoms): 43 to 678 s each on 16 vCPUs (AMD EPYC).", "a search for resting places and paths, by the learned potential PET-MAD-S 1.6 (97 atoms): 1,130 s on 8 vCPUs (AMD EPYC).", "r²SCAN+rVV10 climbing elastic band in our DFT code, with a search for lower electronic states at its top (97 atoms): 2,243 s on 16 vCPUs (AMD EPYC).", "single points in our DFT code, with searches for lower electronic states, by r²SCAN+rVV10, rev-vdW-DF2, RPBE, 4 runs (1 to 97 atoms): 77 to 708 s each on 16 vCPUs (AMD EPYC).", "HSE06+rVV10 single point in our DFT code, started from r²SCAN+rVV10's, with searches for lower electronic states, 4 runs (1 to 97 atoms): 19 to 35 s each on one H200.", "single points in our DFT code, with searches for lower electronic states, by r²SCAN+rVV10 (96 atoms): 386 s on 16 vCPUs (Intel Xeon).", "r²SCAN+rVV10 relaxation of the solid metal in our DFT code (2 atoms): 21 s on 8 vCPUs (AMD EPYC)."]}